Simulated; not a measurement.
{"formula": "Gd3SiI3", "space_group": "I4_132", "property": "Mössbauer parameters", "of": {"nucleus": "155Gd"}, "method": {"name": "r²SCAN+rVV10", "program": "dft", "known_error": "In our tests its isomer shifts missed 17 measured ones by 0.02 mm/s on average, of a range of 0.7."}, "notes": ["The parameters are for atoms at rest. Velocities are for the γ ray of 86.5 keV. The coupling is eQVzz, for the ground level's tabulated quadrupole moment Q of +1270 mb (Stone, IAEA, INDC(NDS)-0833, 2021).", "The isomer shift is against a source in SmPd₃, from the density at the nucleus by a straight line that is fitted to the measured shifts of 17 sites. Thirteen of those sites are in closely related silicides, and none is in an oxide. In our tests on three metals, Vzz was 0.4 to 1.6 times the measured one.", "Spin–orbit coupling is left out, which can move the gradients at and beside Gd and I. In our tests it moved some heavy elements' by next to nothing, and Bi's in Bi₂Se₃ by over half.", "The gradients are those of the magnetic state, whose order, uneven filling of the orbitals or slight distortion can give a site a gradient or an asymmetry that the structure's symmetry forbids.", "A range runs over a site's atoms, which the magnetic state makes differ.", "The remaining notes are on the crystal's structure and ground state.", "Without a U, r²SCAN+rVV10 can turn an insulating oxide or halide with moments into a metal."], "caution": "The crystal's structure or ground state is in some doubt; see the notes after the results.", "structure": {"cell": {"a": 12.116}, "sites": [["Gd", "24g", 0.125, 0.1072, 0.3572], ["Si", "8a", 0.125, 0.125, 0.125], ["I", "24h", 0.125, 0.3835, 0.8665]], "relaxed_in": "r²SCAN+rVV10", "starting_structure": "a calculated one from the Open Quantum Materials Database"}, "values": {"sites": {"Gd": {"isomer_shift_mm_per_s": 0.55, "quadrupole_coupling_mm_per_s": {"from": 3.48, "to": 3.87}, "Vzz_1e21_V_per_m2": {"from": 7.91, "to": 8.79}, "asymmetry": {"from": 0.71, "to": 0.78}, "Vzz_axis": "along ⟨100⟩"}}}, "ground_state": {"method": "r²SCAN+rVV10", "program": "dft", "energy_above_hull_meV_per_atom": 0, "magnetic_order": "ferrimagnetic", "kind_of_order_is_decided_in_this_method": false}, "notes_on_the_results": {"notes": ["No hyperfine field is given, since in our tests at Eu and Gd its contact part was 3 to 8 times the whole measured field.", "The remaining notes are on the crystal's structure and ground state.", "The magnetic order is undecided, since the lowest states are too close to rank with confidence. Its opposed Gd moments are equal, as in an antiferromagnet, and it counts as ferrimagnetic only because the cell that was calculated lacks the symmetry that relates their sites in the structure that is given.", "In its magnetic order, a distortion shifts atoms by up to 0.03 Å, which is averaged out in the structure that is given.", "r²SCAN+rVV10 can choose the wrong magnetic order in a metal."]}, "run_times": {"this_property": ["r²SCAN+rVV10 single point with electric field gradients, with its SCF unconverged (28 atoms, 5×5×5 k-mesh, spin-polarised): 23 min on 16 vCPUs (AMD EPYC).", "r²SCAN+rVV10 single point with electric field gradients, 2 runs (28 atoms, spin-polarised): 8.6 min (4×4×4 k-mesh) and 12 min (5×5×5 k-mesh) on 16 vCPUs (AMD EPYC).", "Together these used 11 vCPU-hours."]}}